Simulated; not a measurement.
{"formula": "La2SbS5", "space_group": "Pbam", "property": "plasma frequency and Fermi velocity", "method": {"name": "r²SCAN", "program": "The DFT code and BoltzTraP2 26.3.1", "known_error": "In our tests on 28 metals, its plasma frequencies missed the measured ones by 13% in the median and were mostly too high, most of all in the magnets Fe and FeSn, at 1.7 and 2.6 times the measured."}, "notes": ["BoltzTraP2 interpolated the bands from 684 irreducible k-points. The sums over the Fermi surface are at 300 K, without spin–orbit coupling. The plasma frequency is Drude's, unscreened. All electrons are taken to have one mean free path λ, which isn't calculated. Correlations that make electrons heavier are left out."], "structure": {"cell": {"a": 7.82, "b": 11.429, "c": 4.12}, "sites": [["La", "4g", 0.0687, 0.3311, 0], ["Sb", "2b", 0, 0, 0.5], ["S", "2d", 0, 0.5, 0.5], ["S", "4g", 0.1883, 0.0692, 0], ["S", "4h", 0.1502, 0.7947, 0.5]], "relaxed_in": "r²SCAN", "starting_structure": "a calculated one from the Alexandria database"}, "values": {"plasma_frequency_eV": 1.89, "rms_fermi_velocity_1e5_m_per_s": 3.9, "resistivity_times_mean_free_path_1e-16_ohm_m2": 59.0, "lowest_plasma_frequency_eV": 1.23, "highest_plasma_frequency_eV": 2.63, "resistivity_times_mean_free_path_along_best_axis_1e-16_ohm_m2": 28.7, "resistivity_times_mean_free_path_along_worst_axis_1e-16_ohm_m2": 152}, "ground_state": {"method": "r²SCAN", "program": "dft", "energy_above_hull_meV_per_atom": 10, "magnetic_order": "none"}, "notes_on_the_results": {"notes": ["The plasma frequency is 2.63 eV along c, 1.50 along a and 1.23 along b, with a root mean square of 1.89. On their own k-mesh, these sums have 0.21 states per eV and atom at the Fermi level.", "The resistivity times λ is 28.7 × 10⁻¹⁶ Ω m² along c, 106 along a and 152 along b, with a harmonic mean of 59.0."]}, "run_times": {"this_property": ["r²SCAN single point with band energies, 7 runs (16 atoms, 120 k-points): from 18 s (bands at 46 k-points) to 56 s (bands at 684 k-points) on 16 vCPUs (AMD EPYC), summing to 3.7 min.", "BoltzTraP2, band interpolation and Boltzmann transport, 4 runs (16 atoms): from 3 s (3 bands, 46 irreducible k-points) to 5 s (4 bands, 684 irreducible k-points) on 4 vCPUs (AMD EPYC), summing to 14 s.", "Together these used 60 vCPU-minutes."]}}